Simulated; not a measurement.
{"material": "amorphous Ga₀.₈Nb₀.₂O₁.₇ on 4H-SiC", "family": "amorphous insulators on GaN and silicon carbide", "design": {"channel": "4H-SiC", "host": "Ga", "guest": "Nb", "share": 0.2, "nitrogen": 0}, "what": "one periodic stack of amorphous Ga₀.₈Nb₀.₂O₁.₇ and 4H-SiC(0001), with two interfaces", "formula": "Ga32Nb8C120H24O80Si120", "method": "Quenched from the melt with the learned potential PET-MAD, and partly relaxed in r²SCAN with the channel's inner planes held. The barriers use this stack's line-up, HSE06 edges for the channel, and dielectric-dependent PBE0 edges for the vibrating glass. The channel is two mirrored halves, whose backs are capped with hydrogen and face each other across a gap.", "check_against_measurements": {"summary": "Barriers for holes were compared with 18 photoemission values from three groups, mostly of simple oxides on GaN. A change of insulator within one group's values was 0.63 eV off, against 1.03 eV for predicting no change, but among the metal oxides alone it was hardly better than predicting no change. Barriers for electrons failed the same check (1.6 eV off, no better than no change), and oxynitrides, the interface's own dipole and the other properties are unchecked.", "properties": {"barrier for holes": {"bar": "missed, with an error in a change of 0.63 eV, where 0.5 was allowed and predicting no change gives 1.03", "least_change_taken_as_resolved": "0.65 eV"}}, "failed": {"barrier for electrons": "an error in a change of 1.63 eV, against a bar of 0.50 and 1.60 for predicting no change"}}, "known_limit": "Against 12 measured cases on GaN and SiC, ten of this method's conduction edges were within about 0.8 eV, as often high as low. MgO's was about 3 eV too low, and that of an oxide of Al and Ti 1.5 eV too high. So a change in the barrier for electrons between insulators was no better than predicting none.", "caveats": ["By our own rule, a cell is partly crystallised if its cations' strongest Bragg peak is over half a perfect crystal's. Glassy ones have 0.15 to 0.4 of it, and some lie between.", "The hybrid's gaps of these glasses can miss those of real films by about 2 eV either way. Silica's is 9.9 eV against a measured 8.9 (Afanas'ev and Stesmans, 2000), and MgO's barriers on GaN are 2.3 eV for holes and 0.1 for electrons, against a measured 1.2 and 2.8 (Supardan and colleagues, 2019)."], "quench_ps": 13.8, "partly_crystallised": false, "strongest_bragg_peak_of_the_cations": 0.247, "barriers_ev": {"electrons": -0.57, "holes": 2.84}, "r2scan_gap_at_one_k_point_ev": 1.593, "largest_force_left_ev_angstrom": 0.096, "structure_from_learned_potential": {"lattice_angstrom": [[9.228, 5.328, 0.0], [-9.228, 5.328, 0.0], [0.0, 0.0, 45.256]], "sites_fractional": [["Si", 0.9994, 0.5092, 0.6069], ["Si", 0.1694, 0.8372, 0.6052], ["Si", 0.9983, 0.002, 0.6051], ["Si", 0.1624, 0.3329, 0.6066], ["Si", 0.3336, 0.6669, 0.6047], ["Si", 0.3337, 0.173, 0.6069], ["Si", 0.5027, 0.5052, 0.6047], ["Si", 0.6658, 0.8352, 0.605], ["Si", 0.4981, 0.9997, 0.6054], ["Si", 0.6645, 0.3333, 0.6061], ["Si", 0.8338, 0.6719, 0.606], ["Si", 0.8352, 0.1715, 0.6036], ["C", 0.1679, 0.6695, 0.5915], ["C", 0.3347, 0.0053, 0.5923], ["C", 0.1657, 0.1684, 0.5919], ["C", 0.3318, 0.4994, 0.5921], ["C", 0.499, 0.8348, 0.5913], ["C", 0.5004, 0.3367, 0.5918], ["C", 0.6685, 0.6704, 0.5911], ["C", 0.8325, 0.0023, 0.5909], ["C", 0.6646, 0.1667, 0.5916], ["C", 0.8308, 0.5026, 0.5925], ["C", 0.0015, 0.836, 0.5918], ["C", 0.0008, 0.341, 0.592], ["Si", 0.1666, 0.6667, 0.55], ["Si", 0.3336, 0.0011, 0.5502], ["Si", 0.1666, 0.1669, 0.5503], ["Si", 0.3326, 0.4994, 0.5501], ["Si", 0.4999, 0.8338, 0.5497], ["Si", 0.5001, 0.3338, 0.5501], ["Si", 0.6672, 0.6671, 0.5498], ["Si", 0.8331, 0.0002, 0.5496], ["Si", 0.6659, 0.1664, 0.5498], ["Si", 0.8327, 0.5004, 0.5504], ["Si", 0.0002, 0.8337, 0.55], ["Si", 0.0006, 0.3354, 0.5502], ["C", 0.1667, 0.5, 0.5361], ["C", 0.3333, 0.8333, 0.5361], ["C", 0.1667, 1.0, 0.5361], ["C", 0.3333, 0.3333, 0.5361], ["C", 0.5, 0.6667, 0.5361], ["C", 0.5, 0.1667, 0.5361], ["C", 0.6667, 0.5, 0.5361], ["C", 0.8333, 0.8333, 0.5361], ["C", 0.6667, 1.0, 0.5361], ["C", 0.8333, 0.3333, 0.5361], ["C", 0.0, 0.6667, 0.5361], ["C", 0.0, 0.1667, 0.5361], ["Si", 0.1667, 0.5, 0.4943], ["Si", 0.3333, 0.8333, 0.4943], ["Si", 0.1667, 1.0, 0.4943], ["Si", 0.3333, 0.3333, 0.4943], ["Si", 0.5, 0.6667, 0.4943], ["Si", 0.5, 0.1667, 0.4943], ["Si", 0.6667, 0.5, 0.4943], ["Si", 0.8333, 0.8333, 0.4943], ["Si", 0.6667, 1.0, 0.4943], ["Si", 0.8333, 0.3333, 0.4943], ["Si", 0.0, 0.6667, 0.4943], ["Si", 0.0, 0.1667, 0.4943], ["C", 0.1667, 0.6667, 0.4803], ["C", 0.3333, 0.0, 0.4803], ["C", 0.1667, 0.1667, 0.4803], ["C", 0.3333, 0.5, 0.4803], ["C", 0.5, 0.8333, 0.4803], ["C", 0.5, 0.3333, 0.4803], ["C", 0.6667, 0.6667, 0.4803], ["C", 0.8333, 0.0, 0.4803], ["C", 0.6667, 0.1667, 0.4803], ["C", 0.8333, 0.5, 0.4803], ["C", 0.0, 0.8333, 0.4803], ["C", 0.0, 0.3333, 0.4803], ["Si", 0.1667, 0.6667, 0.4386], ["Si", 0.3333, 0.0, 0.4386], ["Si", 0.1667, 0.1667, 0.4386], ["Si", 0.3333, 0.5, 0.4386], ["Si", 0.5, 0.8333, 0.4386], ["Si", 0.5, 0.3333, 0.4386], ["Si", 0.6667, 0.6667, 0.4386], ["Si", 0.8333, 0.0, 0.4386], ["Si", 0.6667, 0.1667, 0.4386], ["Si", 0.8333, 0.5, 0.4386], ["Si", 0.0, 0.8333, 0.4386], ["Si", 0.0, 0.3333, 0.4386], ["C", 1.0, 0.5, 0.4248], ["C", 0.1667, 0.8333, 0.4248], ["C", 0.0, 0.0, 0.4248], ["C", 0.1667, 0.3333, 0.4248], ["C", 0.3333, 0.6667, 0.4248], ["C", 0.3333, 0.1667, 0.4248], ["C", 0.5, 0.5, 0.4248], ["C", 0.6667, 0.8333, 0.4248], ["C", 0.5, 1.0, 0.4248], ["C", 0.6667, 0.3333, 0.4248], ["C", 0.8333, 0.6667, 0.4248], ["C", 0.8333, 0.1667, 0.4248], ["Si", 1.0, 0.5, 0.383], ["Si", 0.1667, 0.8333, 0.383], ["Si", 0.0, 0.0, 0.383], ["Si", 0.1667, 0.3333, 0.383], ["Si", 0.3333, 0.6667, 0.383], ["Si", 0.3333, 0.1667, 0.383], ["Si", 0.5, 0.5, 0.383], ["Si", 0.6667, 0.8333, 0.383], ["Si", 0.5, 1.0, 0.383], ["Si", 0.6667, 0.3333, 0.383], ["Si", 0.8333, 0.6667, 0.383], ["Si", 0.8333, 0.1667, 0.383], ["C", 0.1667, 0.6667, 0.3691], ["C", 0.3333, 0.0, 0.3691], ["C", 0.1667, 0.1667, 0.3691], ["C", 0.3333, 0.5, 0.3691], ["C", 0.5, 0.8333, 0.3691], ["C", 0.5, 0.3333, 0.3691], ["C", 0.6667, 0.6667, 0.3691], ["C", 0.8333, 0.0, 0.3691], ["C", 0.6667, 0.1667, 0.3691], ["C", 0.8333, 0.5, 0.3691], ["C", 0.0, 0.8333, 0.3691], ["C", 0.0, 0.3333, 0.3691], ["H", 0.1667, 0.6667, 0.3454], ["H", 0.3333, 0.0, 0.3454], ["H", 0.1667, 0.1667, 0.3454], ["H", 0.3333, 0.5, 0.3454], ["H", 0.5, 0.8333, 0.3454], ["H", 0.5, 0.3333, 0.3454], ["H", 0.6667, 0.6667, 0.3454], ["H", 0.8333, 0.0, 0.3454], ["H", 0.6667, 0.1667, 0.3454], ["H", 0.8333, 0.5, 0.3454], ["H", 0.0, 0.8333, 0.3454], ["H", 0.0, 0.3333, 0.3454], ["Si", 0.9975, 0.4984, 0.9984], ["Si", 0.1668, 0.8339, 0.9996], ["Si", 0.0028, 0.0018, 0.9998], ["Si", 0.1624, 0.3338, 0.001], ["Si", 0.3266, 0.6669, 0.0011], ["Si", 0.3341, 0.1732, 0.0001], ["Si", 0.4956, 0.5003, 0.0013], ["Si", 0.6632, 0.8291, 0.9988], ["Si", 0.5024, 0.0053, 0.9975], ["Si", 0.664, 0.3379, 0.9989], ["Si", 0.8334, 0.6731, 0.9992], ["Si", 0.8324, 0.1647, 0.0007], ["C", 0.1615, 0.666, 0.0141], ["C", 0.3347, 0.0037, 0.0126], ["C", 0.1658, 0.1686, 0.0143], ["C", 0.3299, 0.5004, 0.0146], ["C", 0.4996, 0.836, 0.0126], ["C", 0.4998, 0.3364, 0.0144], ["C", 0.6642, 0.6662, 0.014], ["C", 0.8313, 0.9957, 0.0129], ["C", 0.6666, 0.1708, 0.0131], ["C", 0.8323, 0.5033, 0.0122], ["C", 0.001, 0.8359, 0.014], ["C", 0.9974, 0.3337, 0.0146], ["Si", 0.1652, 0.6662, 0.0555], ["Si", 0.3339, 0.0007, 0.0549], ["Si", 0.1664, 0.1667, 0.0558], ["Si", 0.3326, 0.4999, 0.0559], ["Si", 0.5004, 0.8344, 0.0549], ["Si", 0.5003, 0.3338, 0.0558], ["Si", 0.6665, 0.6668, 0.0556], ["Si", 0.8327, 0.9986, 0.0552], ["Si", 0.6664, 0.1676, 0.0551], ["Si", 0.8333, 0.5005, 0.0547], ["Si", 0.0003, 0.8338, 0.0554], ["Si", 0.9996, 0.3337, 0.0557], ["C", 0.1667, 0.5, 0.0694], ["C", 0.3333, 0.8333, 0.0694], ["C", 0.1667, 1.0, 0.0694], ["C", 0.3333, 0.3333, 0.0694], ["C", 0.5, 0.6667, 0.0694], ["C", 0.5, 0.1667, 0.0694], ["C", 0.6667, 0.5, 0.0694], ["C", 0.8333, 0.8333, 0.0694], ["C", 0.6667, 1.0, 0.0694], ["C", 0.8333, 0.3333, 0.0694], ["C", 0.0, 0.6667, 0.0694], ["C", 0.0, 0.1667, 0.0694], ["Si", 0.1667, 0.5, 0.1113], ["Si", 0.3333, 0.8333, 0.1113], ["Si", 0.1667, 1.0, 0.1113], ["Si", 0.3333, 0.3333, 0.1113], ["Si", 0.5, 0.6667, 0.1113], ["Si", 0.5, 0.1667, 0.1113], ["Si", 0.6667, 0.5, 0.1113], ["Si", 0.8333, 0.8333, 0.1113], ["Si", 0.6667, 1.0, 0.1113], ["Si", 0.8333, 0.3333, 0.1113], ["Si", 0.0, 0.6667, 0.1113], ["Si", 0.0, 0.1667, 0.1113], ["C", 0.1667, 0.6667, 0.1252], ["C", 0.3333, 0.0, 0.1252], ["C", 0.1667, 0.1667, 0.1252], ["C", 0.3333, 0.5, 0.1252], ["C", 0.5, 0.8333, 0.1252], ["C", 0.5, 0.3333, 0.1252], ["C", 0.6667, 0.6667, 0.1252], ["C", 0.8333, 0.0, 0.1252], ["C", 0.6667, 0.1667, 0.1252], ["C", 0.8333, 0.5, 0.1252], ["C", 0.0, 0.8333, 0.1252], ["C", 0.0, 0.3333, 0.1252], ["Si", 0.1667, 0.6667, 0.1669], ["Si", 0.3333, 0.0, 0.1669], ["Si", 0.1667, 0.1667, 0.1669], ["Si", 0.3333, 0.5, 0.1669], ["Si", 0.5, 0.8333, 0.1669], ["Si", 0.5, 0.3333, 0.1669], ["Si", 0.6667, 0.6667, 0.1669], ["Si", 0.8333, 0.0, 0.1669], ["Si", 0.6667, 0.1667, 0.1669], ["Si", 0.8333, 0.5, 0.1669], ["Si", 0.0, 0.8333, 0.1669], ["Si", 0.0, 0.3333, 0.1669], ["C", 1.0, 0.5, 0.1807], ["C", 0.1667, 0.8333, 0.1807], ["C", 0.0, 0.0, 0.1807], ["C", 0.1667, 0.3333, 0.1807], ["C", 0.3333, 0.6667, 0.1807], ["C", 0.3333, 0.1667, 0.1807], ["C", 0.5, 0.5, 0.1807], ["C", 0.6667, 0.8333, 0.1807], ["C", 0.5, 1.0, 0.1807], ["C", 0.6667, 0.3333, 0.1807], ["C", 0.8333, 0.6667, 0.1807], ["C", 0.8333, 0.1667, 0.1807], ["Si", 1.0, 0.5, 0.2225], ["Si", 0.1667, 0.8333, 0.2225], ["Si", 0.0, 0.0, 0.2225], ["Si", 0.1667, 0.3333, 0.2225], ["Si", 0.3333, 0.6667, 0.2225], ["Si", 0.3333, 0.1667, 0.2225], ["Si", 0.5, 0.5, 0.2225], ["Si", 0.6667, 0.8333, 0.2225], ["Si", 0.5, 1.0, 0.2225], ["Si", 0.6667, 0.3333, 0.2225], ["Si", 0.8333, 0.6667, 0.2225], ["Si", 0.8333, 0.1667, 0.2225], ["C", 0.1667, 0.6667, 0.2365], ["C", 0.3333, 0.0, 0.2365], ["C", 0.1667, 0.1667, 0.2365], ["C", 0.3333, 0.5, 0.2365], ["C", 0.5, 0.8333, 0.2365], ["C", 0.5, 0.3333, 0.2365], ["C", 0.6667, 0.6667, 0.2365], ["C", 0.8333, 0.0, 0.2365], ["C", 0.6667, 0.1667, 0.2365], ["C", 0.8333, 0.5, 0.2365], ["C", 0.0, 0.8333, 0.2365], ["C", 0.0, 0.3333, 0.2365], ["H", 0.1667, 0.6667, 0.2601], ["H", 0.3333, 0.0, 0.2601], ["H", 0.1667, 0.1667, 0.2601], ["H", 0.3333, 0.5, 0.2601], ["H", 0.5, 0.8333, 0.2601], ["H", 0.5, 0.3333, 0.2601], ["H", 0.6667, 0.6667, 0.2601], ["H", 0.8333, 0.0, 0.2601], ["H", 0.6667, 0.1667, 0.2601], ["H", 0.8333, 0.5, 0.2601], ["H", 0.0, 0.8333, 0.2601], ["H", 0.0, 0.3333, 0.2601], ["O", 0.8372, 0.1792, 0.6398], ["O", 0.414, 0.033, 0.7567], ["O", 0.0578, 0.6919, 0.8036], ["Ga", 0.4707, 0.6456, 0.6708], ["O", 0.4938, 0.2119, 0.9128], ["O", 0.6023, 0.7092, 0.8563], ["Nb", 0.4994, 0.9373, 0.7725], ["Ga", 0.825, 0.0989, 0.9045], ["O", 0.1323, 0.987, 0.7501], ["Ga", 0.4372, 0.3481, 0.6653], ["Nb", 0.981, 0.6691, 0.6724], ["O", 0.8423, 0.6994, 0.9637], ["Ga", 0.6611, 0.7619, 0.7329], ["Ga", 0.7389, 0.5273, 0.7621], ["O", 0.3161, 0.6589, 0.9656], ["O", 0.608, 0.5738, 0.745], ["O", 0.7421, 0.5274, 0.8032], ["Ga", 0.7603, 0.7446, 0.9319], ["Nb", 0.8365, 0.2105, 0.7812], ["Ga", 0.4455, 0.4261, 0.7249], ["O", 0.3386, 0.187, 0.6427], ["O", 0.7261, 0.3615, 0.7501], ["O", 0.2877, 0.4664, 0.8663], ["Ga", 0.463, 0.6592, 0.9476], ["O", 0.9016, 0.7019, 0.7536], ["Ga", 0.3304, 0.092, 0.8874], ["O", 0.0284, 0.221, 0.9127], ["O", 0.2098, 0.9981, 0.8068], ["O", 0.6583, 0.8233, 0.6407], ["O", 0.7236, 0.3379, 0.8438], ["O", 0.8359, 0.0313, 0.6836], ["Ga", 0.6408, 0.1362, 0.8447], ["O", 0.6462, 0.7231, 0.6925], ["Ga", 0.6726, 0.1607, 0.6579], ["O", 0.1807, 0.0453, 0.9159], ["O", 0.7115, 0.19, 0.697], ["O", 0.4433, 0.6746, 0.9087], ["O", 0.1034, 0.485, 0.7039], ["O", 0.5342, 0.7983, 0.7552], ["O", 0.9369, 0.9434, 0.8573], ["O", 0.8807, 0.6523, 0.8544], ["O", 0.4987, 0.9953, 0.6432], ["O", 0.8443, 0.527, 0.6948], ["O", 0.6424, 0.3377, 0.9621], ["O", 0.5131, 0.4106, 0.8633], ["Nb", 0.0713, 0.0961, 0.8251], ["Ga", 0.3228, 0.8182, 0.6634], ["Ga", 0.2383, 0.6596, 0.7183], ["O", 0.5281, 0.3367, 0.6996], ["O", 0.4535, 0.066, 0.8578], ["O", 0.0243, 0.0106, 0.963], ["Nb", 0.8934, 0.5157, 0.8324], ["O", 0.8383, 0.158, 0.9651], ["Ga", 0.8061, 0.8463, 0.6673], ["O", 0.3386, 0.2034, 0.9643], ["O", 0.6402, 0.0844, 0.8044], ["O", 0.467, 0.4915, 0.8056], ["O", 0.2153, 0.5046, 0.8018], ["O", 0.4853, 0.5018, 0.9645], ["O", 0.3434, 0.6735, 0.6412], ["O", 0.5089, 0.5142, 0.641], ["Ga", 0.7975, 0.089, 0.7194], ["Ga", 0.3005, 0.9362, 0.8344], ["O", 0.9814, 0.0008, 0.6411], ["O", 0.9341, 0.7771, 0.9121], ["Ga", 0.3113, 0.4141, 0.7803], ["O", 0.4055, 0.759, 0.6936], ["O", 0.7858, 0.2374, 0.9171], ["O", 0.1929, 0.2346, 0.7992], ["O", 0.4694, 0.2288, 0.8059], ["Ga", 0.007, 0.1637, 0.6631], ["O", 0.1687, 0.8303, 0.9639], ["Nb", 0.5563, 0.4038, 0.8237], ["O", 0.6821, 0.075, 0.752], ["Nb", 0.485, 0.5638, 0.8829], ["O", 0.6166, 0.5639, 0.9147], ["O", 0.6546, 0.3128, 0.6421], ["O", 0.9099, 0.3891, 0.7984], ["Nb", 0.0327, 0.8363, 0.7791], ["O", 0.9923, 0.4801, 0.9625], ["O", 0.7641, 0.9025, 0.9078], ["Ga", 0.1468, 0.4343, 0.8387], ["O", 0.6488, 0.8017, 0.9617], ["O", 0.2268, 0.1534, 0.8596], ["O", 0.5161, 0.0192, 0.9616], ["O", 0.9585, 0.8414, 0.6896], ["O", 0.736, 0.0562, 0.8654], ["Ga", 0.0143, 0.9855, 0.7185], ["O", 0.9482, 0.241, 0.7437], ["Ga", 0.0694, 0.882, 0.9405], ["Ga", 0.212, 0.6672, 0.7913], ["O", 0.048, 0.5199, 0.8517], ["O", 0.1918, 0.885, 0.8688], ["O", 0.3239, 0.343, 0.9144], ["O", 0.8455, 0.6925, 0.6425], ["O", 0.1468, 0.3191, 0.6424], ["Ga", 0.9741, 0.319, 0.9448], ["O", 0.3668, 0.8412, 0.8092], ["O", 0.9154, 0.1261, 0.803], ["O", 0.3738, 0.4553, 0.6891], ["O", 0.9405, 0.9065, 0.8013], ["O", 0.1642, 0.757, 0.6927], ["Ga", 0.4936, 0.364, 0.9367], ["O", 0.2901, 0.474, 0.7434], ["O", 0.0504, 0.2413, 0.8498], ["O", 0.146, 0.322, 0.9643], ["O", 0.1789, 0.8349, 0.6413], ["O", 0.8347, 0.9363, 0.7366], ["O", 0.3652, 0.2933, 0.7552], ["Ga", 0.7475, 0.8864, 0.8661], ["Ga", 0.3316, 0.1313, 0.7745], ["Ga", 0.1254, 0.3472, 0.7214], ["O", 0.1026, 0.1787, 0.7017], ["Ga", 0.1829, 0.2734, 0.8832], ["O", 0.9959, 0.5422, 0.6424], ["Ga", 0.7016, 0.3487, 0.7105], ["Ga", 0.9988, 0.8224, 0.8742], ["O", 0.2577, 0.745, 0.7548], ["Ga", 0.1792, 0.1892, 0.9418], ["Ga", 0.6155, 0.1784, 0.9381]]}, "structure_after_r2scan": {"lattice_angstrom": [[9.228, 5.328, 0.0], [-9.228, 5.328, 0.0], [0.0, 0.0, 45.256]], "sites_fractional": [["Si", 0.9999, 0.5058, 0.6065], ["Si", 0.1699, 0.8346, 0.6054], ["Si", 0.999, 0.9993, 0.6048], ["Si", 0.1628, 0.3304, 0.6068], ["Si", 0.3341, 0.6642, 0.6047], ["Si", 0.3341, 0.1708, 0.6069], ["Si", 0.5036, 0.5029, 0.6046], ["Si", 0.6659, 0.8325, 0.6052], ["Si", 0.4981, 0.9972, 0.6054], ["Si", 0.6647, 0.3308, 0.6062], ["Si", 0.8345, 0.6693, 0.6059], ["Si", 0.8355, 0.1688, 0.6039], ["C", 0.1684, 0.6672, 0.5916], ["C", 0.3348, 0.0031, 0.5925], ["C", 0.1661, 0.1662, 0.592], ["C", 0.3324, 0.4971, 0.5923], ["C", 0.4995, 0.8327, 0.5915], ["C", 0.5011, 0.3346, 0.5919], ["C", 0.669, 0.6685, 0.5912], ["C", 0.8328, 0.0, 0.5912], ["C", 0.6652, 0.1647, 0.5918], ["C", 0.831, 0.5, 0.5926], ["C", 0.002, 0.8337, 0.5919], ["C", 0.001, 0.3381, 0.5921], ["Si", 0.1668, 0.6663, 0.55], ["Si", 0.3335, 0.0008, 0.5503], ["Si", 0.1667, 0.1666, 0.5503], ["Si", 0.3325, 0.4989, 0.5502], ["Si", 0.5, 0.8335, 0.5498], ["Si", 0.5002, 0.3335, 0.5501], ["Si", 0.6675, 0.6669, 0.5497], ["Si", 0.833, 0.9997, 0.5497], ["Si", 0.6659, 0.166, 0.5499], ["Si", 0.8326, 0.4999, 0.5504], ["Si", 0.0005, 0.8334, 0.55], ["Si", 0.0006, 0.3348, 0.5502], ["C", 0.1667, 0.5, 0.5361], ["C", 0.3333, 0.8333, 0.5361], ["C", 0.1667, 1.0, 0.5361], ["C", 0.3333, 0.3333, 0.5361], ["C", 0.5, 0.6667, 0.5361], ["C", 0.5, 0.1667, 0.5361], ["C", 0.6667, 0.5, 0.5361], ["C", 0.8333, 0.8333, 0.5361], ["C", 0.6667, 1.0, 0.5361], ["C", 0.8333, 0.3333, 0.5361], ["C", 0.0, 0.6667, 0.5361], ["C", 0.0, 0.1667, 0.5361], ["Si", 0.1667, 0.5, 0.4943], ["Si", 0.3333, 0.8333, 0.4943], ["Si", 0.1667, 1.0, 0.4943], ["Si", 0.3333, 0.3333, 0.4943], ["Si", 0.5, 0.6667, 0.4943], ["Si", 0.5, 0.1667, 0.4943], ["Si", 0.6667, 0.5, 0.4943], ["Si", 0.8333, 0.8333, 0.4943], ["Si", 0.6667, 1.0, 0.4943], ["Si", 0.8333, 0.3333, 0.4943], ["Si", 0.0, 0.6667, 0.4943], ["Si", 0.0, 0.1667, 0.4943], ["C", 0.1667, 0.6667, 0.4803], ["C", 0.3333, 0.0, 0.4803], ["C", 0.1667, 0.1667, 0.4803], ["C", 0.3333, 0.5, 0.4803], ["C", 0.5, 0.8333, 0.4803], ["C", 0.5, 0.3333, 0.4803], ["C", 0.6667, 0.6667, 0.4803], ["C", 0.8333, 0.0, 0.4803], ["C", 0.6667, 0.1667, 0.4803], ["C", 0.8333, 0.5, 0.4803], ["C", 0.0, 0.8333, 0.4803], ["C", 0.0, 0.3333, 0.4803], ["Si", 0.1667, 0.6667, 0.4386], ["Si", 0.3333, 0.0, 0.4386], ["Si", 0.1667, 0.1667, 0.4386], ["Si", 0.3333, 0.5, 0.4386], ["Si", 0.5, 0.8333, 0.4386], ["Si", 0.5, 0.3333, 0.4386], ["Si", 0.6667, 0.6667, 0.4386], ["Si", 0.8333, 0.0, 0.4386], ["Si", 0.6667, 0.1667, 0.4386], ["Si", 0.8333, 0.5, 0.4386], ["Si", 0.0, 0.8333, 0.4386], ["Si", 0.0, 0.3333, 0.4386], ["C", 1.0, 0.5, 0.4248], ["C", 0.1667, 0.8333, 0.4248], ["C", 0.0, 0.0, 0.4248], ["C", 0.1667, 0.3333, 0.4248], ["C", 0.3333, 0.6667, 0.4248], ["C", 0.3333, 0.1667, 0.4248], ["C", 0.5, 0.5, 0.4248], ["C", 0.6667, 0.8333, 0.4248], ["C", 0.5, 1.0, 0.4248], ["C", 0.6667, 0.3333, 0.4248], ["C", 0.8333, 0.6667, 0.4248], ["C", 0.8333, 0.1667, 0.4248], ["Si", 1.0, 0.5, 0.383], ["Si", 0.1667, 0.8333, 0.383], ["Si", 0.0, 0.0, 0.383], ["Si", 0.1667, 0.3333, 0.383], ["Si", 0.3333, 0.6667, 0.383], ["Si", 0.3333, 0.1667, 0.383], ["Si", 0.5, 0.5, 0.383], ["Si", 0.6667, 0.8333, 0.383], ["Si", 0.5, 1.0, 0.383], ["Si", 0.6667, 0.3333, 0.383], ["Si", 0.8333, 0.6667, 0.383], ["Si", 0.8333, 0.1667, 0.383], ["C", 0.1667, 0.6667, 0.3691], ["C", 0.3333, 0.0, 0.3691], ["C", 0.1667, 0.1667, 0.3691], ["C", 0.3333, 0.5, 0.3691], ["C", 0.5, 0.8333, 0.3691], ["C", 0.5, 0.3333, 0.3691], ["C", 0.6667, 0.6667, 0.3691], ["C", 0.8333, 0.0, 0.3691], ["C", 0.6667, 0.1667, 0.3691], ["C", 0.8333, 0.5, 0.3691], ["C", 0.0, 0.8333, 0.3691], ["C", 0.0, 0.3333, 0.3691], ["H", 0.1667, 0.6667, 0.3454], ["H", 0.3333, 0.0, 0.3454], ["H", 0.1667, 0.1667, 0.3454], ["H", 0.3333, 0.5, 0.3454], ["H", 0.5, 0.8333, 0.3454], ["H", 0.5, 0.3333, 0.3454], ["H", 0.6667, 0.6667, 0.3454], ["H", 0.8333, 0.0, 0.3454], ["H", 0.6667, 0.1667, 0.3454], ["H", 0.8333, 0.5, 0.3454], ["H", 0.0, 0.8333, 0.3454], ["H", 0.0, 0.3333, 0.3454], ["Si", 0.9977, 0.4958, 0.9984], ["Si", 0.1673, 0.8314, 0.9999], ["Si", 0.0028, 0.9992, 0.0001], ["Si", 0.1628, 0.3314, 0.0011], ["Si", 0.327, 0.6647, 0.001], ["Si", 0.3339, 0.1698, 0.0005], ["Si", 0.4963, 0.4974, 0.0015], ["Si", 0.6632, 0.8261, 0.9989], ["Si", 0.5028, 0.0018, 0.998], ["Si", 0.6642, 0.3342, 0.9993], ["Si", 0.8344, 0.6707, 0.9997], ["Si", 0.8325, 0.1622, 0.001], ["C", 0.162, 0.6636, 0.014], ["C", 0.3351, 0.0012, 0.0127], ["C", 0.1661, 0.1664, 0.0143], ["C", 0.3304, 0.4983, 0.0144], ["C", 0.4995, 0.8331, 0.0127], ["C", 0.5001, 0.3336, 0.0144], ["C", 0.6649, 0.6638, 0.0141], ["C", 0.8314, 0.9936, 0.0129], ["C", 0.6671, 0.1681, 0.0133], ["C", 0.8325, 0.5008, 0.0121], ["C", 0.0016, 0.8339, 0.0142], ["C", 0.9979, 0.3315, 0.0145], ["Si", 0.1653, 0.6657, 0.0555], ["Si", 0.3339, 0.0003, 0.055], ["Si", 0.1664, 0.1663, 0.0558], ["Si", 0.3325, 0.4995, 0.0559], ["Si", 0.5003, 0.8338, 0.055], ["Si", 0.5003, 0.3334, 0.0559], ["Si", 0.6665, 0.6663, 0.0556], ["Si", 0.8326, 0.998, 0.0553], ["Si", 0.6665, 0.1672, 0.0552], ["Si", 0.8333, 0.5001, 0.0548], ["Si", 0.0004, 0.8335, 0.0556], ["Si", 0.9997, 0.3335, 0.0558], ["C", 0.1667, 0.5, 0.0694], ["C", 0.3333, 0.8333, 0.0694], ["C", 0.1667, 1.0, 0.0694], ["C", 0.3333, 0.3333, 0.0694], ["C", 0.5, 0.6667, 0.0694], ["C", 0.5, 0.1667, 0.0694], ["C", 0.6667, 0.5, 0.0694], ["C", 0.8333, 0.8333, 0.0694], ["C", 0.6667, 1.0, 0.0694], ["C", 0.8333, 0.3333, 0.0694], ["C", 0.0, 0.6667, 0.0694], ["C", 0.0, 0.1667, 0.0694], ["Si", 0.1667, 0.5, 0.1113], ["Si", 0.3333, 0.8333, 0.1113], ["Si", 0.1667, 1.0, 0.1113], ["Si", 0.3333, 0.3333, 0.1113], ["Si", 0.5, 0.6667, 0.1113], ["Si", 0.5, 0.1667, 0.1113], ["Si", 0.6667, 0.5, 0.1113], ["Si", 0.8333, 0.8333, 0.1113], ["Si", 0.6667, 1.0, 0.1113], ["Si", 0.8333, 0.3333, 0.1113], ["Si", 0.0, 0.6667, 0.1113], ["Si", 0.0, 0.1667, 0.1113], ["C", 0.1667, 0.6667, 0.1252], ["C", 0.3333, 0.0, 0.1252], ["C", 0.1667, 0.1667, 0.1252], ["C", 0.3333, 0.5, 0.1252], ["C", 0.5, 0.8333, 0.1252], ["C", 0.5, 0.3333, 0.1252], ["C", 0.6667, 0.6667, 0.1252], ["C", 0.8333, 0.0, 0.1252], ["C", 0.6667, 0.1667, 0.1252], ["C", 0.8333, 0.5, 0.1252], ["C", 0.0, 0.8333, 0.1252], ["C", 0.0, 0.3333, 0.1252], ["Si", 0.1667, 0.6667, 0.1669], ["Si", 0.3333, 0.0, 0.1669], ["Si", 0.1667, 0.1667, 0.1669], ["Si", 0.3333, 0.5, 0.1669], ["Si", 0.5, 0.8333, 0.1669], ["Si", 0.5, 0.3333, 0.1669], ["Si", 0.6667, 0.6667, 0.1669], ["Si", 0.8333, 0.0, 0.1669], ["Si", 0.6667, 0.1667, 0.1669], ["Si", 0.8333, 0.5, 0.1669], ["Si", 0.0, 0.8333, 0.1669], ["Si", 0.0, 0.3333, 0.1669], ["C", 1.0, 0.5, 0.1807], ["C", 0.1667, 0.8333, 0.1807], ["C", 0.0, 0.0, 0.1807], ["C", 0.1667, 0.3333, 0.1807], ["C", 0.3333, 0.6667, 0.1807], ["C", 0.3333, 0.1667, 0.1807], ["C", 0.5, 0.5, 0.1807], ["C", 0.6667, 0.8333, 0.1807], ["C", 0.5, 1.0, 0.1807], ["C", 0.6667, 0.3333, 0.1807], ["C", 0.8333, 0.6667, 0.1807], ["C", 0.8333, 0.1667, 0.1807], ["Si", 1.0, 0.5, 0.2225], ["Si", 0.1667, 0.8333, 0.2225], ["Si", 0.0, 0.0, 0.2225], ["Si", 0.1667, 0.3333, 0.2225], ["Si", 0.3333, 0.6667, 0.2225], ["Si", 0.3333, 0.1667, 0.2225], ["Si", 0.5, 0.5, 0.2225], ["Si", 0.6667, 0.8333, 0.2225], ["Si", 0.5, 1.0, 0.2225], ["Si", 0.6667, 0.3333, 0.2225], ["Si", 0.8333, 0.6667, 0.2225], ["Si", 0.8333, 0.1667, 0.2225], ["C", 0.1667, 0.6667, 0.2365], ["C", 0.3333, 0.0, 0.2365], ["C", 0.1667, 0.1667, 0.2365], ["C", 0.3333, 0.5, 0.2365], ["C", 0.5, 0.8333, 0.2365], ["C", 0.5, 0.3333, 0.2365], ["C", 0.6667, 0.6667, 0.2365], ["C", 0.8333, 0.0, 0.2365], ["C", 0.6667, 0.1667, 0.2365], ["C", 0.8333, 0.5, 0.2365], ["C", 0.0, 0.8333, 0.2365], ["C", 0.0, 0.3333, 0.2365], ["H", 0.1667, 0.6667, 0.2601], ["H", 0.3333, 0.0, 0.2601], ["H", 0.1667, 0.1667, 0.2601], ["H", 0.3333, 0.5, 0.2601], ["H", 0.5, 0.8333, 0.2601], ["H", 0.5, 0.3333, 0.2601], ["H", 0.6667, 0.6667, 0.2601], ["H", 0.8333, 0.0, 0.2601], ["H", 0.6667, 0.1667, 0.2601], ["H", 0.8333, 0.5, 0.2601], ["H", 0.0, 0.8333, 0.2601], ["H", 0.0, 0.3333, 0.2601], ["O", 0.837, 0.1745, 0.6402], ["O", 0.4201, 0.0166, 0.7583], ["O", 0.0647, 0.6732, 0.8029], ["Ga", 0.4798, 0.6421, 0.6702], ["O", 0.4929, 0.197, 0.9136], ["O", 0.6122, 0.6966, 0.8572], ["Nb", 0.506, 0.92, 0.7733], ["Ga", 0.8302, 0.0905, 0.9048], ["O", 0.1398, 0.9758, 0.7502], ["Ga", 0.4507, 0.3455, 0.6648], ["Nb", 0.985, 0.6631, 0.6717], ["O", 0.8465, 0.6986, 0.9641], ["Ga", 0.6718, 0.7511, 0.733], ["Ga", 0.7435, 0.5142, 0.7626], ["O", 0.3174, 0.6561, 0.9654], ["O", 0.6157, 0.5628, 0.7451], ["O", 0.7494, 0.5119, 0.8037], ["Ga", 0.7603, 0.734, 0.9323], ["Nb", 0.8429, 0.1922, 0.7815], ["Ga", 0.4521, 0.4141, 0.7249], ["O", 0.34, 0.185, 0.6429], ["O", 0.7351, 0.3518, 0.7499], ["O", 0.2951, 0.4527, 0.8665], ["Ga", 0.4633, 0.652, 0.9482], ["O", 0.9077, 0.6884, 0.7543], ["Ga", 0.3328, 0.077, 0.8881], ["O", 0.0327, 0.2118, 0.9126], ["O", 0.2172, 0.9792, 0.8074], ["O", 0.6594, 0.8188, 0.6413], ["O", 0.7316, 0.3246, 0.8446], ["O", 0.8448, 0.0256, 0.684], ["Ga", 0.6465, 0.1228, 0.845], ["O", 0.6545, 0.7179, 0.6926], ["Ga", 0.6727, 0.1565, 0.6577], ["O", 0.1804, 0.0364, 0.9159], ["O", 0.7141, 0.1801, 0.697], ["O", 0.4511, 0.662, 0.9089], ["O", 0.1086, 0.4743, 0.706], ["O", 0.5451, 0.7842, 0.7561], ["O", 0.9442, 0.9299, 0.8576], ["O", 0.8921, 0.6375, 0.8547], ["O", 0.4989, 0.9913, 0.6434], ["O", 0.8523, 0.5201, 0.6948], ["O", 0.6423, 0.3293, 0.9622], ["O", 0.5234, 0.3974, 0.8644], ["Nb", 0.079, 0.079, 0.8254], ["Ga", 0.3274, 0.8138, 0.663], ["Ga", 0.2451, 0.6533, 0.7174], ["O", 0.5349, 0.3267, 0.6995], ["O", 0.4603, 0.0485, 0.8587], ["O", 0.0253, 0.0067, 0.9631], ["Nb", 0.9025, 0.5006, 0.8323], ["O", 0.8382, 0.1549, 0.9653], ["Ga", 0.8121, 0.841, 0.6667], ["O", 0.3377, 0.1984, 0.9645], ["O", 0.6476, 0.0663, 0.8051], ["O", 0.4722, 0.4737, 0.8072], ["O", 0.2243, 0.4882, 0.8015], ["O", 0.4858, 0.4957, 0.9646], ["O", 0.3445, 0.6683, 0.6413], ["O", 0.5146, 0.5118, 0.641], ["Ga", 0.8004, 0.0788, 0.7192], ["Ga", 0.3083, 0.9191, 0.8352], ["O", 0.9843, 0.9958, 0.6411], ["O", 0.9353, 0.766, 0.9124], ["Ga", 0.3216, 0.3952, 0.7808], ["O", 0.4128, 0.7539, 0.6933], ["O", 0.7893, 0.2289, 0.9169], ["O", 0.2014, 0.2131, 0.7985], ["O", 0.4752, 0.2106, 0.8079], ["Ga", 0.0133, 0.1586, 0.6631], ["O", 0.1692, 0.8267, 0.9642], ["Nb", 0.5644, 0.3881, 0.8249], ["O", 0.6866, 0.0605, 0.7522], ["Nb", 0.492, 0.5505, 0.8833], ["O", 0.6211, 0.5508, 0.9152], ["O", 0.6526, 0.3087, 0.6425], ["O", 0.9154, 0.3698, 0.799], ["Nb", 0.0423, 0.8228, 0.7789], ["O", 0.9908, 0.4753, 0.9625], ["O", 0.77, 0.8939, 0.9081], ["Ga", 0.157, 0.4199, 0.8384], ["O", 0.6485, 0.7954, 0.9618], ["O", 0.2342, 0.1413, 0.8597], ["O", 0.5192, 0.0126, 0.962], ["O", 0.9645, 0.8341, 0.6896], ["O", 0.7442, 0.0457, 0.8657], ["Ga", 0.0222, 0.9775, 0.7184], ["O", 0.9525, 0.227, 0.7439], ["Ga", 0.0669, 0.875, 0.9411], ["Ga", 0.2197, 0.6502, 0.7911], ["O", 0.0581, 0.5055, 0.8512], ["O", 0.1975, 0.8728, 0.8694], ["O", 0.3279, 0.3338, 0.9146], ["O", 0.8473, 0.6881, 0.6426], ["O", 0.1475, 0.3165, 0.6427], ["Ga", 0.975, 0.3146, 0.9452], ["O", 0.373, 0.8223, 0.81], ["O", 0.9245, 0.1098, 0.8031], ["O", 0.3859, 0.4511, 0.6893], ["O", 0.9492, 0.8893, 0.8018], ["O", 0.1684, 0.7463, 0.6925], ["Ga", 0.4933, 0.3517, 0.9378], ["O", 0.2974, 0.4523, 0.7441], ["O", 0.0592, 0.227, 0.8493], ["O", 0.1452, 0.3169, 0.9642], ["O", 0.1797, 0.8296, 0.6416], ["O", 0.8433, 0.9268, 0.7368], ["O", 0.3893, 0.2844, 0.7564], ["Ga", 0.7548, 0.8758, 0.8665], ["Ga", 0.3402, 0.118, 0.7756], ["Ga", 0.1316, 0.3351, 0.722], ["O", 0.1112, 0.1699, 0.7019], ["Ga", 0.1885, 0.2601, 0.8834], ["O", 0.9969, 0.5359, 0.6423], ["Ga", 0.7096, 0.3415, 0.7104], ["Ga", 0.0041, 0.8076, 0.8749], ["O", 0.27, 0.7314, 0.7549], ["Ga", 0.178, 0.1819, 0.9421], ["Ga", 0.6199, 0.1703, 0.9386]]}, "definitions": "The barrier for holes is the channel's valence edge less the insulator's, and that for electrons is the insulator's conduction edge less the channel's. By our own rule, the glass's valence edge passes over one filled level for every 20 anions, which in oxides usually puts it 0.2 to 0.7 eV under the highest, and with nitrogen can put it further. Its conduction edge passes over up to as many empty levels that are spread over fewer than ten atoms.", "run_times": ["r²SCAN and HSE06 on the channel's crystal (8 atoms): 8 s on 16 vCPUs (Intel Xeon).", "melt, quench and vibrations of the glass with PET-MAD, 6 runs (119 atoms): 2,538 to 2,994 s each on 4 vCPUs (AMD EPYC).", "r²SCAN relaxation of the glass in the DFT code, 6 runs (119 atoms): 226 to 784 s each on 16 vCPUs (AMD EPYC).", "levels of the glass in the DFT code, once with HSE06 and twice with dielectric-dependent PBE0, 6 runs (119 atoms): 378 to 863 s each on 16 vCPUs (AMD EPYC, Intel Xeon).", "melt and quench of the insulator on the channel with PET-MAD, 10 runs (288 atoms): 868 to 2,903 s each on 16 vCPUs (AMD EPYC, Intel Xeon).", "r²SCAN relaxation of the stack in the DFT code, 10 runs (384 atoms): 240 to 805 s each on 16 vCPUs (AMD EPYC, Intel Xeon)."]}